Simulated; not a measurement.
{"formula": "Cs2TlFeO4", "space_group": "I-4", "property": "lattice thermal conductivity", "of": {"temperature_K": 300}, "method": {"name": "harmonic phonons by finite displacements in r²SCAN+U", "program": "Our DFT code for the forces and phonopy 4.13 for the interpolation, with our own scripts for the force constants and sums", "known_error": "In our tests of r²SCAN, 11 of 136 crystals with a measured structure had an imaginary mode, and in 7 crystals whose lowest mode was at 20i to 73i cm⁻¹, VASP's lay within 9 cm⁻¹ of it."}, "notes": ["Wavevectors q are in the reciprocal axes of the conventional cell.", "The vibrations are calculated without spin–orbit coupling, which can shift them with such heavy atoms.", "The remaining notes are on the crystal's structure and ground state.", "In our tests on oxides, the gap in r²SCAN with a U missed measured ones by 0.5 eV on average, and was about as often too wide as too narrow.", "r²SCAN+U can choose the wrong magnetic order, or give one to a crystal that really has none."], "structure": {"cell": {"a": 6.295, "c": 8.206}, "sites": [["Cs", "2a", 0, 0, 0], ["Cs", "2c", 0, 0.5, 0.25], ["Tl", "2b", 0, 0, 0.5], ["Fe", "2d", 0, 0.5, 0.75], ["O", "8g", 0.117, 0.2736, 0.6299]], "relaxed_in": "r²SCAN+U (U = 2.5 eV on Fe)", "starting_structure": "a calculated one from the Alexandria database"}, "values": {"conductivity_W_per_m_K": null}, "ground_state": {"method": "r²SCAN+U", "program": "our DFT code", "energy_above_hull_meV_per_atom": 35, "magnetic_order": "antiferromagnetic"}, "notes_on_the_results": {"notes": ["No conductivity was calculated, since the Boltzmann equation needs every phonon to be real.", "There are imaginary modes at 1 of the 4 wavevectors that were calculated. The lowest calculated mode is 24i cm⁻¹ at the zone-boundary point q = (0, 0, 1). It has 49% of its kinetic energy on Cs, 34% on O and 15% on Tl, and moves the atoms mostly perpendicular to c. O moves furthest. So the crystal would probably distort at 0 K, unless zero-point motion prevents it. Heat can make such a structure stable, which harmonic phonons can't show."]}, "run_times": {"this_property": ["Our DFT code, r²SCAN+U single point (16 atoms, 64 k-points, spin-polarised): 39 s on 4 vCPUs (Intel Xeon).", "Our DFT code, r²SCAN+U single point, 58 runs (spin-polarised): from 8 s (16 atoms, 64 k-points) to 67 s (32 atoms, 32 k-points) on 16 vCPUs, summing to 35 min.", "Our DFT code, PBEsol+U single point, 2 runs (16 atoms, spin-polarised): 15 s (36 k-points) and 43 s (108 k-points) on 4 vCPUs (Intel Xeon).", "Our DFT code, PBEsol+U relaxation (16 atoms, 36 k-points, spin-polarised, 5 steps): 11 s on 16 vCPUs (AMD EPYC).", "Our DFT code, PBEsol+U single point with band energies, 2 runs (16 atoms, 108 k-points, spin-polarised): 12 s (bands at 18 k-points) and 30 s (bands at 54 k-points) on 16 vCPUs (Intel Xeon).", "Our DFT code, PBEsol+U DFPT permittivity and Born charges with their ground state (16 atoms, 72 k-points, further k-points of its own for the field's response, spin-polarised): 1.8 min on 16 vCPUs (Intel Xeon).", "phonopy, phonon spectrum and thermal properties from given force constants (8 atoms): 3 s on 4 vCPUs (Intel Xeon).", "phonopy, phonon density of states from given force constants (8 atoms): 2 s on 4 vCPUs (Intel Xeon).", "Together these used 10 vCPU-hours."]}}